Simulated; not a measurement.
{"material": "amorphous SiO₂/largely crystalline HfO₂ with an oxide layer of 75% Po and 25% Lu", "family": "dipole layers between amorphous silica and largely crystalline hafnia", "design": {"dopant": "Lu", "codopant": "Po", "share": 75}, "added_cations_1e14_per_cm2": {"Lu": 1.81, "Po": 5.44}, "method": "Learned potentials made this structure. NEP89 quenched the two films, and PET-MAD relaxed them, and then, with every mass set to 25 u, melted the middle of the stack at 5000 K, held it at 3200 K for 4.5 ps, cooled it to 1400 K in 9 ps and then to 100 K, and relaxed it. r²SCAN at 500 eV (PAW, Γ point, dipole correction) then relaxed it for up to 12 steps, towards 0.12 eV/Å. Atoms tagged 0 stayed where the potentials put them, and those tagged 2 moved as one body. The undoped stacks' and crystalline oxides' values were calculated beforehand in the DFT code, with the same PAW files. A threshold shift is the vacuum step of a blank, which is the same stack with a layer of HfO₂, less this stack's.", "check_against_measurements": "This method missed its check: for six elements, differences between mean shifts were 0.32 V off, where 0.25 was allowed and predicting no change gives 0.44. That supports a large change's direction, and not its size. The other quantities are unchecked. No measured shift was compared for Lu. No measured shift was compared for Po.", "limits": "There is no silicon channel, gate metal or fixed charge, and the layer was put at the interface by hand. The potentials have no explicit long-range electrostatics. PET-MAD's energies favour large dipoles more than r²SCAN's do, so it probably exaggerates differences between layers. The slab's free faces can set its gap. The melt's height is fixed by an assumed volume for each oxide, which the added thickness mostly repeats.", "note": "This is one small glass. Its step scatters from glass to glass by 0.6 to 1.2 V, depending on the layer, so only the mean of many is a prediction. A state's shares are as the DFT code divides it among the atoms, and another division would give other shares.", "zero_of_the_shifts": "The blank only adds HfO₂ to HfO₂, which should shift nothing, yet its vacuum step lies 0.26 ± 0.05 V from that of the stack with no layer, for an unknown cause. So the zero of these shifts is unsure by about that much, and those from the blank were mostly more negative than the measured ones.", "threshold_shift_of_all_cells_V": {"mean": -0.796, "standard_error": 0.071, "cells": 125, "mean_from_the_stack_with_no_layer": -0.527}, "r2SCAN": {"vacuum_step_hafnia_less_silica_eV": -1.32, "slab_gap_eV": 3.151, "highest_filled_state_shares": {"Si": 0.0, "O": 0.94, "Hf": 0.05, "Po": 0.0, "Lu": 0.0}, "lowest_empty_state_shares": {"Si": 0.01, "O": 0.46, "Hf": 0.06, "Po": 0.47, "Lu": 0.0}, "threshold_shift_V": -0.153, "largest_force_left_eV_per_angstrom": 0.119, "dopants": {"Lu": {"effective_coordination_number": 4.47, "oxygen_bond_angstrom": 2.113, "share_of_its_oxygens_on_Si": 0.67, "share_of_its_oxygens_on_Hf": 0.33}, "Po": {"effective_coordination_number": 3.56, "oxygen_bond_angstrom": 2.079, "share_of_its_oxygens_on_Si": 0.24, "share_of_its_oxygens_on_Hf": 0.71}}, "Si_O_Si_bridges": 39, "oxygens_on_one_Si": 18, "O_O_bonds": 0}, "structure_from_the_learned_potentials": {"cell_angstrom": [10.5, 10.5, 30.0], "elements": "Si Si O O O O O Si O O Si O O O Si O O O Si O O Si Si O O O O Si O O O O Si O Si O Si O Si O O O O O Si O Si Si Si O O Si Si O O O O O O Si O O O O O Si O Si Si O Si O O O O Hf O Hf Hf Hf O O O O O O Hf Hf Hf O O O Hf Hf Hf O O O O O Hf O O O O Hf Hf O O Hf O Hf O O O Hf Hf O O O Hf Hf O O Hf O Hf Hf O Hf O Hf O O O O O O O O O O O O O O O O Po O Lu O Po O O Po Po O O Lu O Po O O O O Po", "tags": "00011101010000001100100100011011000111101101111110000000010110110001011022212212211211211212211211212222111122221212121212111122212211111111222211111111111111111111111", "positions_angstrom": [[7.484, 8.54, 6.459], [7.099, 0.85, 6.448], [1.597, 6.34, 6.117], [6.034, 0.966, 12.467], [7.644, 4.111, 14.83], [1.663, 9.128, 16.164], [4.735, 9.194, 9.126], [3.107, 8.478, 12.045], [6.748, 2.186, 5.581], [10.201, 2.673, 11.85], [2.865, 2.581, 6.584], [6.34, 3.605, 7.692], [8.898, 7.745, 6.506], [1.711, 3.65, 6.148], [1.023, 4.974, 6.759], [5.766, 0.5, 7.348], [1.99, 4.45, 12.835], [4.967, 3.898, 15.161], [5.43, 6.338, 6.223], [4.28, 2.982, 5.944], [5.511, 3.491, 12.165], [6.027, 9.98, 8.598], [9.657, 0.68, 8.278], [9.968, 4.512, 9.997], [5.428, 6.012, 7.838], [2.886, 7.628, 8.074], [1.308, 4.886, 8.361], [5.223, 4.7, 11.063], [1.317, 6.161, 10.703], [9.919, 5.189, 6.567], [6.825, 0.17, 9.8], [0.185, 6.365, 13.096], [6.574, 5.019, 8.475], [10.076, 2.051, 9.072], [5.82, 3.424, 6.151], [1.698, 2.919, 10.347], [7.479, 0.376, 12.983], [3.798, 1.927, 13.412], [1.489, 5.957, 12.317], [6.456, 7.503, 5.793], [4.072, 1.823, 10.699], [3.541, 5.371, 17.245], [7.07, 8.876, 8.007], [5.278, 5.922, 12.108], [6.804, 0.529, 17.332], [6.48, 4.842, 10.056], [9.882, 5.914, 17.75], [4.822, 1.96, 12.164], [8.145, 9.874, 10.415], [3.097, 2.569, 8.184], [2.08, 8.963, 5.988], [1.762, 10.338, 6.818], [2.645, 7.499, 6.469], [8.332, 1.097, 7.468], [2.472, 10.2, 8.262], [7.482, 9.965, 5.648], [10.321, 6.966, 8.517], [2.621, 8.757, 10.525], [4.007, 6.961, 5.78], [0.439, 5.714, 9.449], [2.29, 9.416, 13.188], [2.395, 1.121, 6.063], [9.38, 10.019, 9.358], [3.93, 4.322, 10.153], [0.201, 0.15, 7.148], [9.241, 6.435, 7.396], [7.943, 5.784, 8.088], [0.056, 3.001, 10.307], [3.154, 8.936, 8.996], [7.751, 8.382, 10.801], [3.196, 2.894, 9.778], [5.884, 4.93, 5.495], [5.508, 4.177, 22.488], [5.51, 7.678, 22.482], [8.036, 0.684, 22.683], [9.814, 7.594, 20.46], [8.033, 7.682, 22.68], [4.251, 0.677, 24.066], [4.524, 0.278, 19.766], [9.501, 4.18, 24.078], [2.781, 7.674, 22.673], [3.692, 2.215, 17.372], [4.236, 6.228, 20.475], [0.261, 0.69, 22.484], [4.358, 2.1, 20.431], [7.068, 2.582, 20.904], [4.253, 4.175, 24.071], [4.574, 4.055, 20.469], [4.353, 2.098, 15.463], [5.541, 2.429, 24.445], [9.863, 6.346, 16.206], [0.257, 4.177, 22.495], [9.502, 7.68, 24.066], [7.901, 4.355, 19.929], [0.589, 4.11, 20.275], [3.102, 2.423, 24.5], [1.449, 9.116, 20.73], [2.716, 4.105, 19.558], [0.293, 9.432, 24.429], [6.334, 1.517, 16.089], [1.67, 9.428, 22.961], [0.259, 7.676, 22.484], [2.785, 0.68, 22.675], [3.103, 9.425, 24.487], [1.459, 6.143, 20.826], [2.357, 3.752, 17.636], [0.907, 0.555, 19.936], [8.456, 5.185, 18.131], [8.352, 5.935, 24.499], [9.505, 0.681, 24.069], [5.512, 0.687, 22.486], [1.666, 2.427, 22.974], [5.522, 10.446, 18.098], [5.541, 9.428, 24.433], [1.388, 2.307, 20.908], [6.918, 5.93, 22.971], [6.007, 5.096, 13.921], [8.033, 4.181, 22.692], [1.142, 2.128, 18.251], [3.103, 5.93, 24.497], [6.063, 7.643, 20.22], [6.92, 9.432, 22.97], [5.906, 4.219, 19.039], [7.563, 6.3, 13.464], [7.966, 0.855, 20.297], [2.15, 2.55, 15.568], [4.25, 7.675, 24.061], [1.665, 5.925, 22.974], [8.354, 9.431, 24.497], [1.916, 0.771, 16.97], [0.292, 5.932, 24.445], [6.917, 2.431, 22.976], [6.613, 9.865, 20.663], [9.587, 10.261, 20.298], [6.786, 5.829, 20.912], [9.444, 2.994, 19.996], [9.494, 5.586, 20.57], [10.473, 0.693, 15.709], [2.721, 0.124, 18.87], [3.637, 0.116, 15.656], [8.354, 2.43, 24.505], [5.541, 5.929, 24.438], [0.293, 2.427, 24.448], [2.782, 4.176, 22.688], [2.729, 6.973, 12.595], [5.404, 6.528, 15.174], [5.532, 7.3, 18.294], [0.571, 4.817, 18.159], [2.752, 7.464, 19.76], [7.676, 1.373, 18.409], [6.604, 7.902, 12.432], [8.225, 1.529, 13.864], [3.22, 8.784, 14.922], [7.863, 9.95, 16.722], [8.02, 7.884, 19.885], [5.542, 5.624, 17.127], [1.207, 2.648, 13.437], [4.243, 8.83, 20.371], [10.346, 7.296, 18.548], [9.303, 5.597, 14.366], [10.18, 3.51, 14.562], [9.866, 9.366, 16.483], [7.26, 9.468, 13.676], [0.35, 10.184, 18.041], [4.633, 8.715, 12.404], [8.498, 0.264, 11.724], [8.58, 2.433, 15.566]]}, "structure_after_r2SCAN": {"cell_angstrom": [10.5, 10.5, 30.0], "elements": "Si Si O O O O O Si O O Si O O O Si O O O Si O O Si Si O O O O Si O O O O Si O Si O Si O Si O O O O O Si O Si Si Si O O Si Si O O O O O O Si O O O O O Si O Si Si O Si O O O O Hf O Hf Hf Hf O O O O O O Hf Hf Hf O O O Hf Hf Hf O O O O O Hf O O O O Hf Hf O O Hf O Hf O O O Hf Hf O O O Hf Hf O O Hf O Hf Hf O Hf O Hf O O O O O O O O O O O O O O O O Po O Lu O Po O O Po Po O O Lu O Po O O O O Po", "tags": "00011101010000001100100100011011000111101101111110000000010110110001011022212212211211211212211211212222111122221212121212111122212211111111222211111111111111111111111", "positions_angstrom": [[7.484, 8.54, 6.459], [7.099, 0.85, 6.448], [1.597, 6.34, 6.117], [5.905, 1.093, 12.353], [7.282, 4.296, 14.743], [1.204, 9.248, 16.01], [4.735, 9.194, 9.126], [2.89, 8.602, 12.07], [6.748, 2.186, 5.581], [9.992, 2.795, 11.784], [2.865, 2.581, 6.584], [6.34, 3.605, 7.692], [8.898, 7.745, 6.506], [1.711, 3.65, 6.148], [1.023, 4.974, 6.759], [5.766, 0.5, 7.348], [1.746, 4.582, 12.906], [4.62, 4.122, 15.129], [5.43, 6.338, 6.223], [4.28, 2.982, 5.944], [5.29, 3.65, 12.154], [6.027, 9.98, 8.598], [9.657, 0.68, 8.278], [9.904, 4.566, 9.927], [5.428, 6.012, 7.838], [2.886, 7.628, 8.074], [1.308, 4.886, 8.361], [5.08, 4.806, 10.968], [1.318, 6.163, 10.68], [9.919, 5.189, 6.567], [6.807, 0.221, 9.776], [-0.084, 6.5, 12.908], [6.574, 5.019, 8.475], [10.076, 2.051, 9.072], [5.82, 3.424, 6.151], [1.608, 2.985, 10.375], [7.346, 0.554, 12.915], [3.636, 2.036, 13.38], [1.304, 6.07, 12.305], [6.456, 7.503, 5.793], [3.958, 1.909, 10.686], [2.92, 5.634, 16.937], [7.07, 8.876, 8.007], [5.017, 6.086, 11.934], [6.326, 0.698, 17.16], [6.415, 4.847, 10.056], [9.251, 6.155, 17.509], [4.671, 2.08, 12.148], [8.116, 9.955, 10.433], [3.097, 2.569, 8.184], [2.08, 8.963, 5.988], [1.762, 10.338, 6.818], [2.645, 7.499, 6.469], [8.332, 1.097, 7.468], [2.472, 10.2, 8.262], [7.482, 9.965, 5.648], [10.321, 6.966, 8.517], [2.56, 8.781, 10.501], [4.007, 6.961, 5.78], [0.434, 5.729, 9.43], [1.989, 9.57, 13.116], [2.395, 1.121, 6.063], [9.367, 10.045, 9.389], [3.821, 4.4, 10.045], [0.201, 0.15, 7.148], [9.241, 6.435, 7.396], [7.943, 5.784, 8.088], [-0.033, 3.06, 10.267], [3.154, 8.936, 8.996], [7.668, 8.494, 10.866], [3.094, 2.957, 9.752], [5.884, 4.93, 5.495], [4.785, 4.478, 22.23], [4.787, 7.978, 22.224], [7.313, 0.984, 22.424], [9.119, 7.88, 20.205], [7.31, 7.982, 22.421], [3.528, 0.978, 23.808], [3.969, 0.615, 19.594], [8.778, 4.48, 23.819], [2.058, 7.975, 22.414], [3.21, 2.531, 17.286], [3.528, 6.541, 20.237], [-0.462, 0.991, 22.226], [3.665, 2.426, 20.251], [6.382, 2.876, 20.642], [3.53, 4.476, 23.813], [3.905, 4.371, 20.231], [3.996, 2.314, 15.43], [4.818, 2.73, 24.187], [9.313, 6.574, 15.963], [-0.466, 4.478, 22.236], [8.779, 7.981, 23.808], [7.226, 4.641, 19.686], [-0.077, 4.408, 20.026], [2.379, 2.724, 24.242], [0.794, 9.401, 20.494], [2.056, 4.406, 19.315], [-0.43, 9.732, 24.17], [5.942, 1.661, 15.874], [0.947, 9.728, 22.703], [-0.464, 7.977, 22.226], [2.062, 0.981, 22.417], [2.38, 9.726, 24.228], [0.755, 6.465, 20.557], [1.775, 3.989, 17.402], [0.286, 0.829, 19.695], [7.813, 5.44, 17.87], [7.629, 6.236, 24.241], [8.782, 0.982, 23.811], [4.789, 0.988, 22.228], [0.943, 2.728, 22.716], [4.983, 10.735, 17.912], [4.818, 9.729, 24.175], [0.693, 2.607, 20.643], [6.195, 6.23, 22.713], [5.63, 5.294, 13.811], [7.31, 4.481, 22.433], [0.538, 2.366, 17.956], [2.38, 6.231, 24.239], [5.37, 7.94, 19.961], [6.197, 9.732, 22.711], [5.24, 4.5, 18.778], [7.208, 6.463, 13.383], [7.377, 1.17, 20.092], [1.752, 2.743, 15.424], [3.527, 7.975, 23.803], [0.942, 6.225, 22.715], [7.631, 9.731, 24.239], [1.404, 0.961, 16.796], [-0.431, 6.233, 24.187], [6.194, 2.732, 22.718], [5.971, 10.202, 20.419], [8.961, 10.528, 20.044], [6.063, 6.107, 20.645], [8.771, 3.284, 19.741], [8.794, 5.875, 20.313], [10.034, 0.864, 15.514], [2.147, 0.407, 18.693], [3.162, 0.35, 15.596], [7.631, 2.73, 24.247], [4.818, 6.229, 24.18], [-0.43, 2.728, 24.19], [2.059, 4.477, 22.43], [2.489, 7.122, 12.684], [4.937, 6.761, 14.958], [4.813, 7.595, 18.06], [-0.072, 5.062, 17.924], [2.075, 7.81, 19.566], [7.162, 1.637, 18.184], [6.362, 8.122, 12.421], [7.982, 1.78, 13.765], [2.848, 9.003, 14.887], [7.393, 10.072, 16.658], [7.329, 8.164, 19.638], [4.92, 5.883, 16.928], [0.897, 2.792, 13.377], [3.578, 9.155, 20.145], [9.661, 7.563, 18.288], [8.979, 5.716, 14.127], [9.863, 3.672, 14.498], [9.376, 9.548, 16.271], [7.156, 9.66, 13.658], [-0.186, 10.367, 17.842], [4.38, 8.905, 12.531], [8.426, 0.405, 11.711], [8.223, 2.658, 15.478]]}, "run_times": ["melt and quench of 2 cells with the learned potential PET-MAD, 64 runs (167 atoms): 2,198 to 5,566 s each on 4 vCPUs (AMD EPYC, Intel Xeon).", "r²SCAN relaxation, 126 runs (167 atoms): 464 to 2,508 s each on 16 vCPUs (AMD EPYC, Intel Xeon).", "HSE06 single point, 4 runs (167 atoms): 649 to 1,400 s each on 16 vCPUs (AMD EPYC, Intel Xeon)."]}